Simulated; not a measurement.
{"formula": "SrCrTeO6", "space_group": "P-31c", "property": "band gap", "method": {"name": "HSE06, without phonons or spin–orbit coupling, but for the values that name the coupling", "program": "dft", "known_error": "In our tests on 44 magnetic insulators of 3d metals, HSE06 missed the measured gap, mostly an edge of absorption, by 0.7 eV on average, and was usually too wide."}, "notes": ["Whether the gap is direct is judged in the zone of the magnetic cell, which is twice as large as the crystal's primitive cell and folds its bands.", "Excitations within a partly filled d shell can absorb light far below this gap.", "That is with the moments along c, and is only an estimate, since a magnet's band edges may be other states in the two methods.", "The remaining notes are on the crystal's structure and ground state.", "r²SCAN can choose the wrong magnetic order, or give one to a crystal that really has none."], "caution": "The crystal's structure or ground state is in some doubt; see the notes after the results.", "structure": {"cell": {"a": 5.118, "c": 10.789}, "sites": [["Sr", "2b", 0, 0, 0], ["Cr", "2c", "1/3", "2/3", 0.25], ["Te", "2d", "2/3", "1/3", 0.25], ["O", "12i", -0.0021, 0.3826, 0.6499]], "relaxed_in": "r²SCAN", "starting_structure": "a calculated one from the Alexandria database"}, "values": {"band_gap_eV": 2.9, "gap_type": "indirect", "least_direct_gap_eV": 2.94, "band_gap_with_spin_orbit_eV": 2.9}, "ground_state": {"method": "r²SCAN", "program": "dft", "energy_above_hull_meV_per_atom": 13, "band_gap_eV": 0.92, "band_gap_with_spin_orbit_eV": 0.92, "magnetic_order": "antiferromagnetic"}, "notes_on_the_results": {"notes": ["Spin–orbit coupling doesn't change the gap in r²SCAN on this structure, and so is taken not to change HSE06's.", "The remaining notes are on the crystal's structure and ground state.", "In its magnetic order, a distortion strains the crystal by up to 1.8% and shifts atoms by up to 0.07 Å, which is averaged out in the structure that is given."]}, "run_times": {"this_property": ["HSE06 single point with band energies (36 atoms, 16 k-points, bands at 5 k-points, spin-polarised): 2.3 min on 16 vCPUs (AMD EPYC)."]}}